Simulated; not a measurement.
{"formula": "Mg2TeSe", "space_group": "Cm", "property": "self-trapping of a carrier as a small polaron", "of": {"carrier": "hole"}, "method": {"name": "r²SCAN+rVV10 supercell at one k-point, searched from several distortions in PBEsol, with the carrier's self-interaction avoided by taking its energy from an orbital of the distorted, neutral cell and its forces from a run with a twentieth of it, and corrected for the cell's size", "program": "VASP 6.6.1, with our DFT code for the permittivities, and pydefect 0.10.1 for the correction", "known_error": "In 34 cases in oxides and halides, of which only three were free holes, it agreed with measurement on whether a carrier traps itself."}, "notes": ["A starting distortion around a single atom was calculated for Te and Se, and for no other element.", "Only a few of the crystal's bonds and sites were distorted, so a trap elsewhere isn't ruled out.", "The values leave out spin–orbit coupling.", "The remaining notes are on the crystal's structure and ground state.", "The gap in r²SCAN+rVV10 is typically 20 to 30% too narrow, by our tests.", "With spin–orbit coupling a gap in r²SCAN+rVV10 is usually too narrow, so it needn't be nearer the real one than the gap without."], "caution": "Some of these results are doubtful; see the notes after them.", "values": {"trapping_energy_eV": 0.0}, "structure": {"cell": {"a": 14.476, "b": 4.377, "c": 7.567, "beta": 100.3}, "sites": [["Mg", "2a", 0, 0, 0], ["Mg", "2a", 0.2345, 0, 0.7426], ["Mg", "2a", 0.4795, 0, 0.4596], ["Mg", "2a", 0.7451, 0, 0.2121], ["Te", "2a", 0.4294, 0, 0.7971], ["Te", "2a", 0.6741, 0, 0.5307], ["Se", "2a", 0.1814, 0, 0.0488], ["Se", "2a", 0.9257, 0, 0.2862]], "relaxed_in": "r²SCAN+rVV10", "starting_structure": "a calculated one from the Alexandria database"}, "ground_state": {"method": "r²SCAN+rVV10", "program": "our DFT code", "energy_above_hull_meV_per_atom": 26, "magnetic_order": "none"}, "notes_on_the_results": {"notes": ["The supercell has 48 atoms, and its images lie 11.5 Å apart. In that cell, at one mean-value k-point, away from Γ, VASP relaxed seven starting distortions with PBEsol, and then with r²SCAN+rVV10 the three lowest that stayed localised and the likeliest that didn't. In r²SCAN+rVV10, at that k-point, the undistorted cell's highest filled orbital is 64% on Te and 31% on Se, counting only what lies within spheres about the atoms.", "No self-trapped hole was found. Held on a single Te (one with 4 Mg neighbours), it costs 0.10 eV more than a free hole at the valence-band top, and is on the verge of spreading out. So the trapping energy is given as 0. A large polaron, wider than the cell, isn't ruled out.", "Another form of this crystal is 3 meV per atom lower, so this one may be unstable to a distortion that this supercell can't hold."]}, "run_times": {"this_property": ["Our DFT code, r²SCAN single point, 2 runs (8 atoms): 9 s (48 k-points) and 21 s (160 k-points) on 4 vCPUs (AMD EPYC).", "Our DFT code, r²SCAN single point with band energies, 3 runs (8 atoms, 48 k-points): from 12 s (bands at 16 k-points) to 26 s (bands at 97 k-points) on 4 vCPUs (AMD EPYC), summing to 50 s.", "Our DFT code, r²SCAN DFPT Γ-point phonons, permittivity and Born charges with their ground state (8 atoms, 72 k-points, further k-points of its own for the field's response): 55 s on 16 vCPUs (Intel Xeon).", "pydefect, finite-size charge corrections, 9 runs: 2 to 4 s each on 4 vCPUs, summing to 24 s."]}}